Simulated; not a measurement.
{"formula": "Cs2Mo2O7", "space_group": "C2/m", "property": "effective masses", "method": {"name": "r²SCAN+rVV10 without spin–orbit coupling or phonons, as the bare bands' conductivity masses, averaged over each edge's carriers at 300 K", "program": "The DFT code and BoltzTraP2 26.3.1"}, "notes": ["A carrier's mass is the harmonic mean over directions.", "The distance to the next band is the least at one k-point, among the states within 0.1 eV of the edge.", "Coordinates of k are in the reciprocal axes of the conventional cell.", "The remaining notes are on the crystal's structure and ground state.", "Another structure of this formula, in space group P2_1/c, lies 69 meV per atom below the crystal.", "In a wide-gap oxide of Ti, V, Nb, Ta, Mo or W, the gap in r²SCAN+rVV10 is typically 0 to 15% below the measured edge of absorption, by our tests."], "caution": "Some of these results are doubtful; see the notes after them.", "structure": {"cell": {"a": 8.527, "b": 9.896, "c": 5.754, "beta": 95.35}, "sites": [["Cs", "4g", 0, 0.2666, 0], ["Mo", "4i", 0.2211, 0, 0.4782], ["O", "2c", 0, 0, 0.5], ["O", "4i", 0.3199, 0, 0.7565], ["O", "8j", 0.2711, 0.1415, 0.3243]], "relaxed_in": "r²SCAN+rVV10", "starting_structure": "a calculated one from the Alexandria database"}, "values": {"electron_mass_mₑ": 4.6, "electron_masses_by_direction_mₑ": {"at 14° from the normal to the ab plane": 3.3, "at 14° from a": 5.2, "along b": 6.8}, "electron_density_of_states_mass_mₑ": 4.9, "effective_density_of_conduction_states_at_300_K_per_cm3": 2.7e+20, "conduction_bottom_at": "zone-boundary point k = (0, 1, 0.5)", "distance_to_the_next_conduction_band_eV": 0.05, "hole_mass_mₑ": 4.3, "hole_masses_by_direction_mₑ": {"along b": 1.7, "at 2° from [10−1]": 12, "at 20° from [101]": 27}, "hole_density_of_states_mass_mₑ": 6.6, "effective_density_of_valence_states_at_300_K_per_cm3": 4.3e+20, "valence_top_at": "zone-boundary point k = (0, 0, 0.5)", "distance_to_the_next_valence_band_eV": 0.2}, "ground_state": {"method": "r²SCAN+rVV10", "program": "dft", "energy_above_hull_meV_per_atom": 71, "magnetic_order": "none"}, "notes_on_the_results": {"notes": ["The remaining notes are on the crystal's structure and ground state.", "The crystal's relaxation moved far from the starting structure.", "The crystal lies 71 meV per atom above another structure of this formula, one built by analogy with a form of K₂Mo₂O₇, in space group P-1."], "on_the_method": {"known_error": "We have no test on bands as narrow as its electrons' and holes', whose masses depend strongly on the functional, and whose real carriers often hop as small polarons."}}, "run_times": {"this_property": ["r²SCAN+rVV10 single point with band energies, 5 runs (11 atoms, 36 k-points): from 8 s (bands at 214 k-points) to 24 s (bands at 320 k-points) on 16 vCPUs (Intel Xeon), summing to 64 s.", "BoltzTraP2, band interpolation and Boltzmann transport (11 atoms, 6 bands, 541 irreducible k-points): 5 s on 4 vCPUs (AMD EPYC).", "Together these used 17 vCPU-minutes."]}}